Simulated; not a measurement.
{"formula": "HgIr(PO4)2", "space_group": "C2/m", "property": "orbital make-up of the electronic states", "method": {"name": "r²SCAN, with Löwdin's projections of the states", "program": "our DFT code", "known_error": "In our tests on 61 crystals, our DFT code and VASP agreed within 0.05 eV on a centre and 1 point on a share nine times in ten, but another choice of orbitals often changes a share by 10 to 60% of itself, and typically moves a centre by 0.1 eV, or by 0.3 for an early metal's d and 0.7 for a metal's p."}, "notes": ["Our DFT code projects the states on free atoms' orbitals, made orthogonal by Löwdin's method, and our own script averages over energy, so counts and shares are approximate.", "A shell's centre is the mean energy of the middle 80% of its filled states, over all its element's atoms, and its marks are the means around their 10% and 90% points. Its count includes its share of the bonds, so a formally empty shell has one too.", "What a shell has below the lowest energy that is counted, as in the 2s bands of N, O and F, is left out, so its count can be short.", "Energies are from the Fermi level, and states are counted down to −12 eV, or −17 for Hg 5d. A shell may have gaps between its marks, so its centre is a mean and needn't be a level. Weight in a distant band can pull a mark far out, and the centre too.", "Densities of states are of both spins, and are converged to about 5%, except beside narrow peaks and in dips. Those at the Fermi level are averaged over about 0.1 eV, so beside a steep edge they take in its tail.", "The rest of the states lies in shells that aren't named, such as most elements' outer s, or in no orbital, as between the atoms. Most metals' empty p shells aren't projected on, so their neighbours' counts and shares take in part of that weight.", "These states are calculated without spin–orbit coupling, which would split Hg 5d and Ir 5d.", "The remaining notes are on the crystal's structure and ground state.", "The ground state's two gaps alone don't show whether spin–orbit coupling has inverted the bands.", "Without a U, r²SCAN can turn an insulating oxide or halide with moments into a metal.", "The magnetic orders were compared without spin–orbit coupling, which is strong on Ir, and can change which is lowest.", "r²SCAN can give a metal moments that are too large, or that the real one lacks, and can choose the wrong order."], "caution": "The crystal's structure or ground state is in some doubt; see the notes after the results.", "structure": {"cell": {"a": 8.133, "b": 5.247, "c": 7.37, "beta": 96.37}, "sites": [["Hg", "2a", 0, 0, 0], ["Ir", "2c", 0, 0, 0.5], ["P", "4i", 0.3371, 0, 0.2939], ["O", "4i", 0.2351, 0, 0.4547], ["O", "4i", 0.2452, 0, 0.102], ["O", "8j", 0.0485, 0.2611, 0.6951]], "relaxed_in": "r²SCAN", "starting_structure": "a calculated one from the Alexandria database"}, "values": {"filled_shells": {"Hg 5d": {"electrons_per_atom": 9.8, "centre_eV": -6.16, "lower_mark_eV": -7.6, "upper_mark_eV": -3.8}, "Ir 5d": {"electrons_per_atom": 6.7, "centre_eV": -3.34, "lower_mark_eV": -8.4, "upper_mark_eV": -0.4}, "P 3p": {"electrons_per_atom": 1.0, "centre_eV": -6.8, "lower_mark_eV": -8.8, "upper_mark_eV": -3.5}, "O 2p": {"electrons_per_atom": 5.0, "centre_eV": -4.73, "lower_mark_eV": -8.6, "upper_mark_eV": -2.0}}, "states_at_the_fermi_level_per_eV_per_atom": 0.2, "mean_states_per_eV_per_atom_in_ranges_from_the_fermi_level": {"−1.5 to 0 eV": 0.28, "−0.3 to 0 eV": 0.26, "0 to 0.3 eV": 0.19, "0 to 1.5 eV": 0.056}, "shares_at_the_fermi_level_percent": {"Ir 5d": 59, "O 2p": 37, "P 3p": 1, "the rest": 2}, "states_at_the_fermi_level_per_eV_per_atom_of_its_element": {"Hg 5d": 0.006, "Ir 5d": 1.4, "P 3p": 0.013, "O 2p": 0.11}}, "ground_state": {"method": "r²SCAN", "program": "our DFT code", "energy_above_hull_meV_per_atom": 28, "magnetic_order": "ferromagnetic", "kind_of_order_is_decided_in_this_method": false}, "notes_on_the_results": {"notes": ["Within 1.5 eV of the Fermi level the density of states, per eV and atom and averaged over about 0.1 eV, is highest (0.55) at −0.55 eV. It stays above half of that from −0.97 to −0.12 eV. Within 1.5 eV of the Fermi level it is lowest (0.000) at +1.25 eV.", "The remaining notes are on the crystal's structure and ground state.", "The magnetic order is undecided, since the lowest states are too close to rank with confidence.", "The ground state's Fermi level lies about 0.4 eV below a gap of about 1.6 eV, with 1 hole between them for every 12 atoms."]}, "run_times": {"this_property": ["Our DFT code, r²SCAN single point with density of states (12 atoms, 320 k-points, 2,025-point k-mesh for the density of states, spin-polarised): 1.8 min on 16 vCPUs (Intel Xeon)."]}}